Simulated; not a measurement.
{"fragment": "Al(CH3)3", "formula": "AlC3H9", "covered_by": "Al*, 6 in the cell, or 5.6 a nm²", "face": "Rh(211)", "about": "Part of a network of reactions for the thermal atomic layer deposition of Rh on itself. The slab was cut from the crystal at rev-vdW-DF2's lattice (a = 3.811 Å), and is 8.4 Å thick, with its lowest 50% of atoms held. It has (111) terraces three atoms wide, between (100) steps. In rev-vdW-DF2's tests of this slab with Cl, CO and an adatom, a finer k-mesh than the energies' moved an energy of adsorption by up to 0.02 eV (1.3%), a wider cell (where the site was the same) by 0.006 eV (0.4%), and more held layers by 0.03 eV (1.7%), where the percentages are of those energies' mean size. The clean slab has no moment in rev-vdW-DF2, but r²SCAN+rVV10 has a magnetic state that is 2 meV an atom lower, which isn't used.", "method": "Plane-wave PAW DFT in our DFT code. rev-vdW-DF2 made the structures and vibrations, from starts that learned potentials proposed, and r²SCAN+rVV10, optB88-vdW and RPBE are single points on those structures. optB88-vdW is close kin to rev-vdW-DF2, so their agreement shows little. RPBE has no dispersion, so it binds large fragments too weakly, to the slab and to each other. A star marks what is adsorbed. Energies are electronic, with no zero-point energy unless they say so. PET-MAD ran with D3 dispersion. The slab is Rh72, with its lowest 36 atoms held, in a cell of 1.07 nm² by 27.5 Å, with a dipole correction. Its k-mesh is 2×2 shifted for structures and 3×3 for energies, which are extrapolated from a Gaussian smearing of 0.2 eV. Each energy had a search for lower electronic states. rev-vdW-DF2's also tested for a magnet, and the other methods have spin only where it found one. In a bond or a structure the slab's atoms are marked (s) and the layer's (l), and z is from the slab's highest atom under the layer alone. Atoms count as bonded within 1.22 times the sum of their covalent radii plus 0.1 Å, and hollows of different stacking aren't told apart. Wavenumbers are with the slab held still, so by the reduced mass the stretch of a bond to one of its atoms is too low, by up to about half where that atom is much the lighter. The layer is held still too, so the stretch of a heavy atom's bond to one of its light atoms can be several times too low. The layer serves as the surface. Its atoms stay near their places in the lowest arrangement found in which all touch the slab, and none of the slab's moves by over about 1.8 Å. Each energy is taken against that layer alone. Whatever the equation names is added to the whole layer. Whether such a layer would form, or last at a process's temperature, isn't tested here.", "the_layer_alone_in_rev-vdW-DF2": {"copies_by_their_bonds": {"Al to 5 Rh": 6}, "contacts_of_bonding_length_between_copies": {"Al–Al": 6}}, "known_errors": ["Against 9 binding energies of H, O and small molecules on Ru, Rh and Ir, derived from measurements, the mean absolute error was 0.33 eV (29% of the mean size) in rev-vdW-DF2, 0.49 (43%) in r²SCAN+rVV10, 0.33 (29%) in optB88-vdW and 0.29 (25%) in RPBE. In rev-vdW-DF2, all of them were too strong. RPBE's error is mostly that of NH₃ and two alkanes, which it binds too weakly or not at all. In rev-vdW-DF2, 7 differences between them of over 0.2 eV (0.61 on average) were 25% off, and 100% had the right sign. So rev-vdW-DF2 missed our pass mark (0.2 eV and 25%, with differences under 50% off and 85% right in sign). Trends between faces are barely tested. No measured case had a halogen, a precursor or a large ligand, or was on Mo or a compound.", "In all 26 whole reactions that were checked against tabulated enthalpies (of metal halides, carbonyls and RuO₄), all four methods put the way from the gaseous precursor to the film too far uphill, by a mean 1.6 to 1.9 eV a molecule (47% to 57% of the mean size). Their spread doesn't show this error, and how it's shared among the steps is unknown.", "That check is of clean faces. Among spectators only two values were checked, water's binding among O on Ru and CO's barrier to burning among O on Rh (with 0.44 of a layer, against the measured 0.5), and the mean absolute error was 0.18 eV (20% of the mean size) in rev-vdW-DF2, 0.33 (37%) in r²SCAN+rVV10, 0.18 (21%) in optB88-vdW and 0.27 (30%) in RPBE. These are too few for a pass.", "A lower arrangement may exist. A fragment that is no step's reactant has seldom had such a start.", "Of 161 random states and tops on covered faces, a search twice as long from another seed found one lower by over 0.1 eV for 29 (18%), by 1.12 eV at most, and only a higher one for 25. It found one for 1 of the 2 that had none.", "In 14 random cases with no spin in the narrower cells, VASP's r²SCAN+rVV10 gave the saddles' heights over their two ends within 0.008 eV of this program's on average (1.0% of their mean size), and 0.04 eV at worst."], "search": "The learned potential PET-MAD relaxed 112 starts, and then 64 changes to the lowest. The starts brought the free molecule down onto the layer, and as that could bond its centre to the surface, 48 more were docked. Another learned potential relaxed the lowest again, with more starts. DFT relaxed 2 of the proposed structures.", "reaction": "Al(CH3)3(g) → Al(CH3)3*", "its_energy_eV": {"covered": {"rev-vdW-DF2": -1.46, "r²SCAN+rVV10": -1.84, "optB88-vdW": -1.4, "RPBE": -0.21, "range": "1.63 eV, 133% of their mean size (0.44 eV without RPBE)", "signs": "agree"}, "clean": {"rev-vdW-DF2": -2.34, "r²SCAN+rVV10": -2.84, "optB88-vdW": -2.24, "RPBE": -0.77}}, "rise_from_the_clean_face_eV": {"rev-vdW-DF2": 0.88, "r²SCAN+rVV10": 1.0, "optB88-vdW": 0.84, "RPBE": 0.56, "range": "0.44 eV, 54% of their mean size (0.16 eV without RPBE)", "signs": "agree"}, "in_rev-vdW-DF2": {"bonded": "Al to 1 Al and 2 Rh; C to 1 Rh (×2)", "bonded_on_the_clean_face": "Al to 4 Rh; C to 1 Rh (×3); H to 1 Rh", "bonds_to_the_slab_Å": {"Al1–Rh(s)": [2.45, 2.45], "Al1–Al(l)": [2.76], "C2–Rh(s)": [2.26], "C10–Rh(s)": [2.26]}, "own_bonds_Å": {"Al1–C2": 2.13, "Al1–C6": 1.96, "Al1–C10": 2.13}, "bader_charge_e": 0.5, "bader_charges_e": {"Al1": 2.2, "C2": -0.54, "C6": -0.71, "C10": -0.54}, "work_function_eV": {"the_layer_alone": 4.76, "with_it": 4.37}, "wavenumbers_cm-1": "75 95 119 127 151 170 178 197 203 235 250 303 409 448 525 550 627 657 668 698 706 1168 1181 1189 1345 1350 1379 1393 1402 1410 2804 2818 2902 2903 2926 2994 3004 3006 3009", "structure_Å": "Al1 0.00 0.00 2.28; C2 0.73 -2.00 2.24; H3 -0.22 -2.10 2.82; H4 0.79 -2.99 1.76; H5 1.56 -1.91 2.96; C6 0.58 0.71 4.02; H7 1.67 0.65 4.14; H8 0.13 0.15 4.86; H9 0.28 1.76 4.14; C10 -2.11 0.32 2.24; H11 -2.00 -0.63 2.82; H12 -2.19 1.15 2.95; H13 -3.09 0.17 1.76; Rh(s) 1.04 -0.94 0.27; Rh(s) -1.13 0.83 0.27; Al(l) 1.32 1.61 0.47"}, "doubts": ["Some of these results are doubtful; see the notes after them."], "notes_on_the_results": {"doubts": ["Al(CH3)3* has a pose 0.68 eV lower in rev-vdW-DF2 that counts as broken, though its Al–C distance is only 2.82 Å, so its energy depends on where a bond is taken to end.", "In rev-vdW-DF2 1 of 2 starts of Al(CH3)3* didn't stay as they were. The lowest of those became Al(CH3)* + 2 CH3*, 0.68 eV below the given state, which may be short-lived.", "On PET-MAD 104 of 112 starts of Al(CH3)3* broke up, so it may split as it lands. Its state is only the lowest that stayed whole.", "In rev-vdW-DF2 3 of 5 starts of Al(CH3)3* on the clean face didn't stay as they were. The lowest of those became Al(CH3)* + 2 CH3*, 1.49 eV below the given state, which may be short-lived.", "On PET-MAD 56 of 112 starts of Al(CH3)3* on the clean face broke up, so it may split as it lands. Its state is only the lowest that stayed whole."]}, "run_times": ["a search for a fragment's layers with the learned potential PET-MAD (96 atoms): 2,856 s on 16 vCPUs (AMD EPYC).", "anneals by molecular dynamics, and relaxations with a learned potential, and not DFT (78 atoms): 86 s on one shared H100.", "relaxations with a learned potential, and not DFT, 2 runs (78 to 91 atoms): 1 to 24 s each on one shared H100.", "rev-vdW-DF2 relaxation of a slab in our DFT code, 5 runs (78 to 91 atoms): 40 to 155 s each on 16 vCPUs (AMD EPYC).", "rev-vdW-DF2 single point on a slab in our DFT code, with a search for lower electronic states, 4 runs (78 to 91 atoms): 25 to 1,116 s each on 16 vCPUs (AMD EPYC, Intel Xeon).", "a search for a fragment's poses with the learned potential PET-MAD (91 atoms): 1,668 s on 16 vCPUs (AMD EPYC).", "r²SCAN+rVV10 single point on a slab in our DFT code, with a search for lower electronic states, 2 runs (78 to 91 atoms): 139 to 373 s each on 16 vCPUs (AMD EPYC).", "optB88-vdW single point on a slab in our DFT code, with a search for lower electronic states, 2 runs (78 to 91 atoms): 72 to 145 s each on 16 vCPUs (Intel Xeon).", "RPBE single point on a slab in our DFT code, with a search for lower electronic states, 2 runs (78 to 91 atoms): 55 to 69 s each on 16 vCPUs (AMD EPYC, Intel Xeon).", "rev-vdW-DF2 force constants of an adsorbate by finite differences in our DFT code, 3 runs (91 atoms): 819 to 1,119 s each on 16 vCPUs (Intel Xeon)."]}